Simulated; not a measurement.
{"formula": "Ga2CrS4", "space_group": "P-1", "property": "refractive index and optical absorption", "method": {"name": "r²SCAN+rVV10 by independent particles, moved to HSE06's gap, without excitons, local fields, phonons or spin–orbit coupling", "program": "dft", "known_error": "We have no test on magnets, and in our tests on 54 other crystals with direct gaps over 1.2 eV, it missed the refractive index measured below the gap by 3% on average."}, "notes": ["HSE06 can open a false gap in a magnetic chalcogenide, pnictide or intermetallic compound of V, Cr, Fe, Co or Ni that is really a metal, or make a real gap far too wide: in one of our tests three times the measured one.", "The onsets share the error of HSE06's gap. In our tests on 44 magnetic insulators of 3d metals, HSE06 missed the measured gap, mostly an edge of absorption, by 0.7 eV on average, and was usually too wide.", "The remaining notes are on the crystal's structure and ground state.", "The crystal's structure is within 0.1 Å of space group C2/m.", "r²SCAN+rVV10 can choose the wrong magnetic order, or give one to a crystal that really has none."], "caution": "Some of these results are doubtful; see the notes after them.", "structure": {"cell": {"a": 3.61, "b": 3.656, "c": 12.233, "alpha": 93.98, "beta": 90.05, "gamma": 119.01}, "sites": [["Ga", "2i", 0.3655, 0.73, 0.7122], ["Cr", "1a", 0, 0, 0], ["S", "2i", 0.3135, 0.6326, 0.3703], ["S", "2i", 0.3378, 0.6689, 0.8912]], "relaxed_in": "r²SCAN+rVV10", "starting_structure": "a calculated one from the Materials Project"}, "values": {"refractive_index_at_long_wavelengths": 2.96, "electronic_permittivity": 8.76, "refractive_index_at_589_nm": 2.35, "refractive_index_at_589_nm_by_polarisation": {"at 41° from b": 2.23, "at 31° from c": 2.5, "at 6° from a": 2.52}, "birefringence_at_long_wavelengths": 0.844, "birefringence_at_589_nm": 0.289, "abbe_number": null, "onset_of_direct_absorption_at_1_per_μm_eV": 0.9, "onset_above_band_gap_eV": 0.02, "onset_of_direct_absorption_at_10_per_μm_eV": 1.32, "direct_absorption_at_589_nm_per_μm": 13, "efficiency_of_an_ideal_solar_cell_0.5_μm_thick_by_direct_absorption_percent": 28.3}, "ground_state": {"method": "r²SCAN+rVV10", "program": "dft", "energy_above_hull_meV_per_atom": 62, "magnetic_order": "antiferromagnetic", "kind_of_order_is_decided_in_this_method": false}, "notes_on_the_results": {"notes": ["Every transition is moved up by 0.64 eV, which makes the least direct gap 0.90 eV, as in HSE06. That is also its band gap, to within 0.02 eV.", "The transition across r²SCAN+rVV10's least direct gap is weak: its Kane energy 2|p|²/m is 0.15 eV, as a mean over polarisations. The first transition at that point whose mean Kane energy is 1 eV or more lies 2.83 eV higher.", "Some polarisation reaches 1 per μm at 0.90 eV, and at 1.11 eV all of them do, a spread of 0.22 eV.", "Up to 8 eV, the mean ε₂, smoothed, has peaks of 6.7 at 1.5 eV and 11 at 6.3 eV.", "Light of 589 nm lies above the direct gap, so the index there is the real part of a complex one, which we haven't tested and which can change fast with the wavelength. The mean index rises by 0.0964 from 656 to 486 nm, for an Abbe number of 14.0, which doesn't count, since the crystal absorbs at or near those wavelengths.", "Sunlight (AM1.5G) offers 52.1 mA/cm² above the band gap of 0.88 eV, of which a film 500 nm thick on a mirror, with no reflection at its front, absorbs 51.9. With only the radiative loss of a perfect absorber with that gap, a film's efficiency would be 28.3%. That is as uncertain as the absorption near the edge.", "The shift exceeds the gap that it corrects, so the strength of the absorption near the edge is uncertain. Where that absorption is strong, the index is uncertain too, even at long wavelengths. In a magnet one shift for all transitions is crude, and those within an ion's own shell, which colour many such crystals, are missing. Local fields would lower the index and the absorption most for light polarised perpendicular to its layers. In our tests on four layered semiconductors, that index less the one within the layers was 0.2 to 0.6 too high, so a large birefringence may be half the real one, and a small one many times too small or of the wrong sign.", "The remaining notes are on the crystal's structure and ground state.", "The crystal's relaxation began in space group P-3m1 with 7 atoms in the primitive cell, and didn't keep that symmetry.", "Learned potentials relaxed some other structures of this formula and put them higher, and DFT didn't calculate them, so one may still be lower.", "The magnetic order is undecided, since the states that were compared may fill their orbitals differently.", "Calculated moments can open a gap as narrow as this crystal's in one that is really a metal, as r²SCAN's do in TaSe₂, though a real gap may also be wider."]}, "run_times": {"this_property": ["HSE06 single point with band energies, 3 runs (14 atoms, 30 k-points, spin-polarised): from 4.2 min (bands at 6 k-points) to 5.5 min (bands at 7 k-points) on 16 vCPUs, summing to 14 min.", "PBEsol+U single point, 2 runs (14 atoms, 8 k-points, spin-polarised): 6 to 7 s each on 4 vCPUs (AMD EPYC).", "PBEsol+U search for the lowest filling of the orbitals (14 atoms, 8 k-points, spin-polarised, light settings): 10 s on 4 vCPUs (AMD EPYC).", "r²SCAN+rVV10 single point with independent-particle optics, 2 runs (14 atoms, 150 k-points, spin-polarised): 29 s (1 k-point for the optics, 28 empty bands) and 12 min (65 empty bands) on 16 vCPUs (AMD EPYC).", "Together these used 7.2 vCPU-hours."]}}